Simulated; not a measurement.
{"formula": "CrMnFe2", "space_group": "F-43m", "property": "plasma frequency and Fermi velocity", "method": {"name": "r²SCAN", "program": "The DFT code and BoltzTraP2 26.3.1", "known_error": "In our tests on 28 metals, its plasma frequencies missed the measured ones by 13% in the median and were mostly too high, most of all in the magnets Fe and FeSn, at 1.7 and 2.6 times the measured."}, "notes": ["BoltzTraP2 interpolated the bands from 145 irreducible k-points. The sums over the Fermi surface are at 300 K, without spin–orbit coupling. The plasma frequency is Drude's, unscreened. All electrons are taken to have one mean free path λ, which isn't calculated. Correlations that make electrons heavier are left out.", "These are the figures of the magnetic order that is given, and can change much with that order.", "The remaining notes are on the crystal's structure and ground state.", "r²SCAN puts the magnetic metals Cr, Fe and Co too low in energy beside many of their compounds, so one that has been made can seem unstable, most of all where that element is among its competing phases.", "r²SCAN can give a metal moments that are too large, or that the real one lacks, and can choose the wrong order."], "structure": {"cell": {"a": 5.83}, "sites": [["Cr", "4a", 0, 0, 0], ["Mn", "4c", 0.25, 0.25, 0.25], ["Fe", "4b", 0.5, 0.5, 0.5], ["Fe", "4d", 0.75, 0.75, 0.75]], "relaxed_in": "r²SCAN", "starting_structure": "a calculated one from the Open Quantum Materials Database"}, "values": {"plasma_frequency_eV": 3.49, "rms_fermi_velocity_1e5_m_per_s": 3.88, "resistivity_times_mean_free_path_1e-16_ohm_m2": 16.9, "spin_polarisation_of_current_percent": 89}, "ground_state": {"method": "r²SCAN", "program": "dft", "energy_above_hull_meV_per_atom": 77, "magnetic_order": "ferrimagnetic"}, "notes_on_the_results": {"notes": ["The mean plasma frequency is 3.39 eV for the majority spin and 0.83 eV for the minority spin, which add in squares. In these sums the two spins have 0.35 and 0.04 states per eV and atom, with root-mean-square velocities of 3.96 and 3.04 × 10⁵ m/s. With one relaxation time, the current's spin polarisation is 89%, in favour of the majority spin."]}, "run_times": {"this_property": ["r²SCAN single point with band energies, 3 runs (4 atoms, 16×16×16 k-mesh, spin-polarised): from 19 s (bands at 145 k-points) to 32 s (bands at 320 k-points) on 4 vCPUs (AMD EPYC), summing to 71 s.", "BoltzTraP2, band interpolation and Boltzmann transport, 2 runs (4 atoms): 11 s (8 bands, 56 irreducible k-points) and 13 s (9 bands, 145 irreducible k-points) on 4 vCPUs (AMD EPYC).", "Together these used 6.3 vCPU-minutes."]}}